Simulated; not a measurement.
{"formula": "CrRuP", "space_group": "P-62m", "property": "magnetic ground state among collinear orders", "method": {"name": "r²SCAN", "program": "dft", "known_error": "On metals of V to Ni other than oxides and halides in our tests, it told rightly whether a magnet has a net moment or is an antiferromagnet in 82 of 96, made strong magnets' net moments 14% too large on average, and gave moments to 13 of 22 that have no magnetic order. Its competing phases and elements may have used any of our builds. Put on one zero, their energies agreed within 0.13 meV per atom in nine of ten, but about one magnetic run in fifty ended in another state."}, "notes": ["The moments are spins alone, and a site's is that within a sphere whose radius is about 0.4 of its atom's shortest bond.", "A label such as P2 counts that element's sites, in the structure's order.", "Moments that are too large can reverse the polarisation's sign, as they do in iron.", "r²SCAN puts the magnetic metals Cr, Fe and Co too low in energy beside many of their compounds, so one that has been made can seem unstable, most of all where that element is among its competing phases.", "In our tests r²SCAN made most magnetic metals' net moments too large, a few by over half. A weak moment can be several times too large, and even a large one may not be real.", "r²SCAN's large moments on Cr made several metals' volumes over 5% too large in our tests."], "caution": "Some of these results are doubtful; see the notes after them.", "values": {"magnetic_order": "ferrimagnetic", "kind_of_order_is_decided_in_this_method": false, "net_moment_μB_per_formula_unit": 1.04, "magnetisation_T": 0.31, "site_moments_μB": {"Cr": [2.93, -2.91], "Ru": [0.07, -0.15], "P2": -0.04}, "spin_polarisation_at_fermi_level_percent": -14, "list_of_orders": [{"order": "spins opposed in 2/3 of the Cr–Cr pairs at 3.31 Å, all at 3.53 Å, 2/3 at 4.35 Å and none at 6.26 Å", "energy_meV_per_magnetic_atom": -74}, {"order": "spins opposed in 2/3 of the Cr–Cr pairs at 3.31 Å, none at 3.53 Å, none at 4.35 Å and 2/3 at 6.26 Å", "energy_meV_per_magnetic_atom": -71}, {"order": "the ground state's order (spins opposed in 2/3 of the Cr–Cr pairs at 3.31 Å, none at 3.53 Å, 2/3 at 4.35 Å and none at 6.26 Å)", "energy_meV_per_magnetic_atom": -69}, {"order": "spins opposed in 2/3 of the Cr–Cr pairs at 3.31 Å, none at 3.53 Å, 2/3 at 4.35 Å and 2/3 at 6.26 Å", "energy_meV_per_magnetic_atom": -41}, {"order": "parallel spins", "energy_meV_per_magnetic_atom": 0}]}, "structure": {"cell": {"a": 6.166, "c": 3.62}, "sites": [["Cr", "3f", 0.4044, 0, 0], ["Ru", "3g", 0.7417, 0, 0.5], ["P", "1a", 0, 0, 0], ["P", "2d", "1/3", "2/3", 0.5]], "relaxed_in": "r²SCAN", "starting_structure": "a calculated one from the Open Quantum Materials Database"}, "ground_state": {"method": "r²SCAN", "program": "dft", "energy_above_hull_meV_per_atom": 50}, "notes_on_the_results": {"notes": ["By their coarse meshes of k-points, the list's energies can be several meV off.", "The polarisation is averaged over about 0.1 eV, and is negative since it favours the minority spin.", "The crystal lies 50 meV per atom above another structure of this formula, one built by analogy with a form of MoRuP, in space group Pnma.", "The magnetic order is undecided, since the lowest states are too close to rank with confidence. One of them has opposed spins and no net moment, and the values are for another. Spins are opposed in 2/3 of the Cr–Cr pairs at 3.25 Å and in none at 3.62 Å.", "This is the lowest state found from nine collinear starts. The list's distances and energies, per Cr, are from rougher runs with fewer k-points, on the structure relaxed from parallel spins. With the two compared states relaxed and with the full k-points, this state lies 108 meV per Cr below parallel spins. The order that is lowest in the list ends 1.8 meV per Cr above this one. The list leaves out further states, from −34 up.", "By our own fit to the orders' energies, the Cr–Cr pairs at 3.31 Å favour opposed spins, yet this order has 1/3 of them parallel. So a non-collinear order, which this search leaves out, may be lower.", "In its magnetic order, a distortion strains the crystal by up to 0.5% and shifts atoms by up to 0.05 Å, which is averaged out in the structure that is given."]}}